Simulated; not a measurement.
{"formula": "BaCrO3", "space_group": "C222_1", "property": "magnetic ground state among collinear orders", "method": {"name": "r²SCAN+U (U = 1 eV on Cr)", "program": "dft", "known_error": "On oxides and halides with a U in our tests, it told rightly whether a magnet has a net moment or is an antiferromagnet in 158 of 184, missed measured ordered moments by 0.3 μB on average, and gave an order to 10 of 11 that really have none. Its competing phases and elements may have used any of our builds. Put on one zero, their energies agreed within 0.13 meV per atom in nine of ten, but about one magnetic run in fifty ended in another state."}, "notes": ["The moments are spins alone, and a site's is that within a sphere whose radius is about 0.4 of its atom's shortest bond.", "A label such as Cr1 counts that element's sites, in the structure's order.", "With a U, an order of the d orbitals can distort a crystal far more than it really does."], "caution": "Some of these results are doubtful; see the notes after them.", "values": {"magnetic_order": "antiferromagnetic", "kind_of_order_is_decided_in_this_method": true, "net_moment_μB_per_formula_unit": 0.0, "site_moments_μB": {"Cr1": [1.73, -1.73], "Cr2": [1.68, -1.68], "Cr4": [1.69, -1.69], "Cr3": [1.72, -1.72], "O1": [0.04, -0.04], "O8": [0.04, -0.04], "O11": [0.08, -0.08], "O7": [0.06, -0.06], "O9": [0.06, -0.06], "O5": [0.04, -0.04]}, "list_of_orders": [{"order": "the ground state's order (spins opposed in none of the Cr2–Cr2 pairs at 2.58 Å, none of the Cr3–Cr4 pairs at 2.59 Å, none of the Cr2–Cr3 pairs at 3.82 Å, none at 3.88 Å, 1/3 of the Cr1–Cr4 pairs at 3.89 Å and all of the Cr2–Cr3 pairs at 3.89 Å)", "energy_meV_per_magnetic_atom": -8.9}, {"order": "spins opposed in all of the Cr2–Cr2 pairs at 2.58 Å, none of the Cr3–Cr4 pairs at 2.59 Å, none of the Cr2–Cr3 pairs at 3.82 Å, none at 3.88 Å, 1/3 of the Cr1–Cr4 pairs at 3.89 Å and all of the Cr2–Cr3 pairs at 3.89 Å", "energy_meV_per_magnetic_atom": -4.5}, {"order": "spins opposed in none of the Cr2–Cr2 pairs at 2.58 Å, all of the Cr3–Cr4 pairs at 2.59 Å, none of the Cr2–Cr3 pairs at 3.82 Å, none at 3.88 Å, 1/3 of the Cr1–Cr4 pairs at 3.89 Å and all of the Cr2–Cr3 pairs at 3.89 Å", "energy_meV_per_magnetic_atom": -3.8}, {"order": "parallel spins", "energy_meV_per_magnetic_atom": 0}, {"order": "spins opposed in none of the Cr2–Cr2 pairs at 2.58 Å, none of the Cr3–Cr4 pairs at 2.59 Å, all of the Cr2–Cr3 pairs at 3.82 Å, all at 3.88 Å, all of the Cr1–Cr4 pairs at 3.89 Å and all of the Cr2–Cr3 pairs at 3.89 Å", "energy_meV_per_magnetic_atom": 15.7}]}, "structure": {"cell": {"a": 5.64, "b": 9.814, "c": 32.244}, "sites": [["Ba", "4b", 0, 0.1727, 0.25], ["Ba", "8c", 0.0089, 0.1634, 0.6784], ["Ba", "8c", 0.0176, 0.4998, 0.6058], ["Ba", "8c", 0.0217, 0.1666, 0.5399], ["Cr", "4a", 0.4832, 0, 0], ["Cr", "8c", 0.0041, 0.4976, 0.71], ["Cr", "8c", 0.0109, 0.1666, 0.3541], ["Cr", "8c", 0.0147, 0.1677, 0.4345], ["O", "4b", 0, 0.65, 0.25], ["O", "8c", 0.01, 0.3413, 0.3209], ["O", "8c", 0.0192, 0.0207, 0.3944], ["O", "8c", 0.0265, 0.3293, 0.4654], ["O", "8c", 0.2029, 0.2413, 0.1066], ["O", "8c", 0.2118, 0.4196, 0.9666], ["O", "8c", 0.2224, 0.0822, 0.0342], ["O", "8c", 0.2218, 0.433, 0.2506], ["O", "8c", 0.234, 0.2392, 0.3937], ["O", "8c", 0.2355, 0.0898, 0.1772], ["O", "8c", 0.238, 0.411, 0.8219]], "relaxed_in": "r²SCAN+U (U = 1 eV on Cr)", "starting_structure": "a calculated one from the Materials Project"}, "ground_state": {"method": "r²SCAN+U", "program": "dft", "energy_above_hull_meV_per_atom": 58}, "notes_on_the_results": {"notes": ["By their coarse meshes of k-points, the list's energies can be several meV off.", "The crystal's relaxation began in space group P6_3/mmc with 70 atoms in the primitive cell, and didn't keep that symmetry.", "Spins are parallel out to 3.82 Å, and opposed in half of the Cr2–Cr3 pairs at 3.88 Å and in 1/3 of the Cr1–Cr4 pairs at 3.89 Å. The spins form (010) layers 1.6 Å apart, three up and three down. In the usual hexagonal axes of the undistorted crystal, they are (100) layers. The pairs that O bridges at over 140° are Cr–O–Cr at 3.82 Å (177°), all parallel; and Cr–O–Cr at 3.89 Å (175 to 179°), 2/5 opposed.", "This is the lowest state found from 82 collinear starts. The list's distances and energies, per Cr, are from rougher runs with fewer k-points, on the structure relaxed from parallel spins. With the two compared states relaxed and with the full k-points, this state lies 9.5 meV per Cr below parallel spins. The list leaves out further states, from −0.6 up.", "The electrons with a U may settle in several states, and this is the lowest that a search found in this cell. The orbitals with a U have less symmetry than the starting structure, and the atoms were free to follow.", "In our tests on oxides of tetravalent or pentavalent Cr, so narrow a gap in r²SCAN with a U was typically a quarter of HSE06's. So it may be several times too narrow, though the only one that we could set against measurement was too wide."]}}